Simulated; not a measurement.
{"formula": "SrAg2SnF8", "space_group": "P2/m", "property": "Mössbauer parameters", "of": {"nucleus": "119Sn"}, "method": {"name": "r²SCAN", "program": "dft", "known_error": "In our tests its isomer shifts missed 27 measured ones by 0.12 mm/s on average, and its splittings were typically a quarter off, and too large for tin(II)."}, "notes": ["The parameters are for atoms at rest. Velocities are for the γ ray of 23.87 keV. The splitting has the sign of eQVzz, for the excited level's tabulated quadrupole moment Q of −132 mb (Stone, IAEA, INDC(NDS)-0833, 2021).", "The isomer shift is against CaSnO₃ or SnO₂, from the density at the nucleus by a straight line that is fitted to the measured shifts of 27 sites. How well it ranks similar crystals hasn't been tested.", "Spin–orbit coupling is left out, which can move the gradients at and beside Sn. In our tests it moved some heavy elements' by next to nothing, and Bi's in Bi₂Se₃ by over half.", "The remaining notes are on the crystal's structure and ground state.", "r²SCAN puts Cu's and Ag's filled d levels too high, so such a compound's gap is typically 1 to 2 eV too narrow, and can close."], "structure": {"cell": {"a": 4.256, "b": 7.567, "c": 5.656, "beta": 96.45}, "sites": [["Ag", "2i", 0, 0.2464, 0], ["Sr", "1g", 0.5, 0, 0.5], ["Sn", "1h", 0.5, 0.5, 0.5], ["F", "2m", -0.0111, 0, 0.2589], ["F", "2n", 0.0966, 0.5, 0.2908], ["F", "4o", 0.4068, 0.2976, 0.7081]], "relaxed_in": "r²SCAN", "starting_structure": "a calculated one from the Alexandria database"}, "values": {"sites": {"Sn": {"isomer_shift_mm_per_s": -0.21, "quadrupole_splitting_mm_per_s": -0.99, "Vzz_1e21_V_per_m2": 11.9, "asymmetry": 0.17, "Vzz_axis": "at 70° to its shortest bond (to F)"}}}, "ground_state": {"method": "r²SCAN", "program": "dft", "energy_above_hull_meV_per_atom": 55, "magnetic_order": "none"}, "notes_on_the_results": {"notes": ["By Löwdin's projections, Sn's valence shell holds 0.73 s and 1.22 p electrons, of which the p orbital along the axis of Vzz holds 0.39 electrons, and the two across it 0.42 each on average. These counts move charge from anions to cations, so they compare only between sites with like neighbours, and to about 0.03 electron. In our tests an imbalance of under 0.2 electron followed the gradient poorly. In a few test crystals an s electron was worth about +3.6 mm/s of shift, and a p electron −0.4."]}, "run_times": {"this_property": ["r²SCAN single point with electric field gradients (12 atoms, 216 k-points): 16 s on 4 vCPUs (AMD EPYC).", "r²SCAN single point (12 atoms, 216 k-points): 21 s on 4 vCPUs (AMD EPYC).", "Together these used 2.5 vCPU-minutes."]}}